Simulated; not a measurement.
{"formula": "LiOsO3", "space_group": "R-3c", "property": "effective masses", "method": {"name": "r²SCAN without spin–orbit coupling or phonons, as the bare bands' conductivity masses, averaged over each edge's carriers at 300 K", "program": "The DFT code and BoltzTraP2 26.3.1", "known_error": "We have no test on magnets, whose masses depend strongly on the functional."}, "notes": ["A carrier's mass is the harmonic mean over directions.", "The distance to the next band is the least at one k-point, among the states within 0.1 eV of the edge.", "Spin–orbit coupling on its heavy atoms can change the masses markedly.", "The moments are held in their order, which a real crystal may have lost at 300 K. Another order, even of nearly the same energy, can halve or double a heavy mass.", "Coordinates of k are in the reciprocal axes of the conventional cell.", "The remaining notes are on the crystal's structure and ground state.", "A real form can lie above another if it is made at high pressure or temperature. DFT can also misrank two forms, as r²SCAN puts rutile above anatase, and hcp Co above bcc.", "With spin–orbit coupling a gap in r²SCAN is usually too narrow, so it needn't be nearer the real one than the gap without.", "The magnetic orders were compared without spin–orbit coupling, which is strong on Os, and can change which is lowest.", "r²SCAN can choose the wrong magnetic order, or give one to a crystal that really has none."], "caution": "Some of these results are doubtful; see the notes after them.", "values": {"electron_mass_mₑ": 0.56, "electron_masses_by_direction_mₑ": {"in the ab plane": 0.59, "along c": 0.5}, "electron_density_of_states_mass_mₑ": 1.8, "effective_density_of_conduction_states_at_300_K_per_cm3": 5.9e+19, "conduction_bottom_at": "near k = (0.04, 0.2, 0.42)", "distance_to_the_next_conduction_band_of_its_spin_eV": 0.48, "hole_mass_mₑ": 1.0, "hole_masses_by_direction_mₑ": {"in the ab plane": 1.1, "along c": 0.98}, "hole_density_of_states_mass_mₑ": 4.1, "effective_density_of_valence_states_at_300_K_per_cm3": 2.1e+20, "valence_top_at": "near k = (0.36, 0.07, 0.73)", "distance_to_the_next_valence_band_of_its_spin_eV": 0.19}, "structure": {"cell": {"a": 5.1, "c": 13.145}, "sites": [["Li", "6a", 0, 0, 0.25], ["Os", "6b", 0, 0, 0], ["O", "18e", 0.3744, 0, 0.25]], "relaxed_in": "r²SCAN", "starting_structure": "a calculated one from the Materials Project"}, "ground_state": {"method": "r²SCAN", "program": "dft", "energy_above_hull_meV_per_atom": 7, "magnetic_order": "antiferromagnetic"}, "notes_on_the_results": {"notes": ["The gap of these bands, 0.53 eV, is well under HSE06's, 1.66, but HSE06 can overstate the gaps of such compounds, so either may be the nearer.", "The real crystal may be a metal, without these band edges.", "The remaining notes are on the crystal's structure and ground state.", "The crystal lies 7 meV per atom above another structure of this formula, one from the Materials Project in space group R3c.", "Without a U, the gap in r²SCAN of a compound with moments on an open d shell can be several times too narrow."]}, "run_times": {"this_property": ["r²SCAN single point with band energies, 6 runs (10 atoms, 432 k-points, spin-polarised): from 7 s (bands at 2 k-points) to 14 s (bands at 258 k-points) on 16 vCPUs (AMD EPYC), summing to 63 s.", "BoltzTraP2, band interpolation and Boltzmann transport (10 atoms, 10 bands, 582 irreducible k-points): 15 s on 4 vCPUs (AMD EPYC).", "Together these used 18 vCPU-minutes."]}}